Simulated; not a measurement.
{"formula": "InBi", "space_group": "Immm", "property": "relaxed structure and formation energy", "method": {"name": "r²SCAN+rVV10", "program": "dft"}, "notes": ["A learned potential took the relaxation's first steps, and DFT finished it. No distortion of lower symmetry was looked for, except any that an order of spins or orbitals brings, so the crystal may be unstable against one.", "The values with spin–orbit coupling rest on a further run, with no atom moved. All the others leave it out.", "The hull is built from a list of measured and predicted phases of these elements, in the same method. Most of those were relaxed by a learned potential and then loosely by DFT, which in a few left the potential's cell as it was.", "Without spin–orbit coupling, which lowers free atoms of Tl, Pb, Bi and Po, the cohesive energy is too high.", "The states at the Fermi level are averaged over about 0.1 eV.", "The formation energy is relative to fcc In and rhombohedral Bi."], "caution": "Some of these results are doubtful; see the notes after them.", "structure": {"cell": {"a": 3.355, "b": 5.623, "c": 6.215}, "sites": [["In", "2a", 0, 0, 0], ["Bi", "2c", 0.5, 0.5, 0]], "relaxed_in": "r²SCAN+rVV10", "before_relaxation": {"source": "a calculated one from the Alexandria database", "space_group": "Pmmn", "origin_choice": 2, "cell": {"a": 3.41, "b": 5.622, "c": 6.388}, "sites": [["In", "2a", 0.25, 0.25, 0.2082], ["Bi", "2a", 0.25, 0.25, 0.7164]]}}, "values": {"formation_energy_eV_per_atom": -0.005, "energy_above_hull_meV_per_atom": 35, "cohesive_energy_eV_per_atom": 2.6, "band_gap_eV": 0.0, "states_at_fermi_level_per_eV_per_atom": 0.41, "unenhanced_sommerfeld_coefficient_mJ_per_K2_per_mol_of_atoms": 0.97, "density_g_per_cm3": 9.17, "volume_Å3_per_atom": 29.31, "magnetic_order": "none", "formation_energy_with_spin_orbit_eV_per_atom": -0.007, "band_gap_with_spin_orbit_eV": 0.0, "states_at_fermi_level_with_spin_orbit_per_eV_per_atom": 0.44, "dimensions_of_bonding": 3, "is_polar": false, "nearest_neighbours_Å": {"In–Bi": 3.11}, "neighbours": {"In": "6 Bi (2 at 3.11 and 4 at 3.27 Å) and 2 In at 3.35 Å", "Bi": "6 In (2 at 3.11 and 4 at 3.27 Å) and 2 Bi at 3.35 Å"}, "lowest_mixture_of_other_formulas": [{"formula": "Bi", "share_of_atoms": 0.5}, {"formula": "In", "share_of_atoms": 0.5}], "energy_above_that_mixture_meV_per_atom": -5}, "measured": ["Measured on InBi (P4/nmm): volume 29.88 Å³/atom (diffraction)."], "notes_on_the_results": {"notes": ["The crystal's relaxation began in space group Pmmn with 4 atoms in the primitive cell, and ended within 0.03 Å of the higher symmetry of space group Immm.", "The crystal lies 35 meV per atom above another structure of this formula, one from the Materials Project in space group F-43m. That structure has a formation energy of −0.040 eV per atom and 37.9 Å³ per atom, and is listed with 2 atoms in its primitive cell. On its own mesh of k-points, that structure's gap is zero in r²SCAN+rVV10.", "Another structure of this formula, a measured one (COD 9008957) in space group P4/nmm, lies 22 meV per atom below the crystal.", "No moments survive from a start with parallel spins."], "on_the_method": {"known_error": "On compounds with a large volume per atom in our tests, it missed measured formation enthalpies by 0.06 eV per atom and volumes by 1.7% on average. Its competing phases and elements may have used any of our builds. Put on one zero, their energies agreed within 0.13 meV per atom in nine of ten, but about one magnetic run in fifty ended in another state."}}, "run_times": {"relaxation_and_ground_state": ["The learned potential PET-MAD, first guess at the structure, which DFT may not use (4 atoms): 14 s on 4 vCPUs (AMD EPYC).", "r²SCAN+rVV10 single point, 6 runs: from 6 s (2 atoms, 160 k-points, spin-polarised) to 11 s (2 atoms, 1,215 k-points, spin-polarised, light settings) on 4 vCPUs (AMD EPYC), summing to 49 s.", "r²SCAN+rVV10 relaxation, 3 runs: from 16 s (2 atoms, 1,600 k-points, 5 steps) to 21 s (4 atoms, 320 k-points, 8 steps) on 4 vCPUs (AMD EPYC), summing to 54 s.", "r²SCAN+rVV10 relaxation, 2 runs: 15 s (2 atoms, 3,600 k-points, 6 steps) and 17 s (4 atoms, 1,800 k-points, 7 steps) on 16 vCPUs (AMD EPYC).", "r²SCAN+rVV10 single point with band energies (2 atoms, 768 k-points, bands at 549 k-points): 13 s on 4 vCPUs (AMD EPYC).", "r²SCAN+rVV10 single point with density of states (2 atoms, 2,880 k-points): 16 s on 4 vCPUs (AMD EPYC).", "r²SCAN+rVV10+SOC single point with density of states (2 atoms, 2,880 k-points): 15 s on 16 vCPUs (AMD EPYC).", "Together these used 22 vCPU-minutes."]}}